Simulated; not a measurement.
{"molecule": "Ir(EtCp)(C2H4)", "what": "How (ethylcyclopentadienyl)(ethylene)iridium ionises, takes up an electron and breaks into ions, in the gas", "formula": "C9H13Ir", "ligands": {"EtCp": "ethylcyclopentadienyl", "C2H4": "ethylene"}, "about": "Each species is calculated as one molecule in vacuum, in its lowest form found. Molecules are chosen to fill series, and some have never been made.", "series": ["The ions of Ir(C2H4)X, in the gas", "The ions of Ir(EtCp)L (L neutral), in the gas", "The ions of Ir(EtCp)(C2H4)ₙ, in the gas", "Ions by the loss of X from Ir(C2H4)X, in the gas", "Ions by the loss of EtCp from Ir(EtCp)L (L neutral), in the gas", "Ions by the loss of EtCp from Ir(EtCp)(C2H4)ₙ, in the gas", "Ions by the loss of C2H4 from Ir(C2H4)X, in the gas", "Ions by the loss of L from Ir(EtCp)L (L neutral), in the gas"], "method": {"program": "PySCF 2.15.1, with density fitting. Our own code converges most of its orbitals, by direct minimisation, moves the atoms, and does some of its sums in a faster order.", "structures": "Relaxed in ωB97X-D3(BJ) and def2-TZVP (def2-SVP on C and H past 12 atoms), with core potentials beyond Kr, and with diffuse s and p functions for an anion. Differences of its forces gave the harmonic vibrations. Hirshfeld's charges and spins rest on spherical, spin-restricted Hartree–Fock atoms in their ground configurations, with fractional fillings.", "search": "A neutral's shapes, conformers and spins were searched with the learned potential OrbMol-v2, and then with DFT. Each ion was relaxed in its likely spins, first in def2-SVP, from the neutral's structure, from forms that the potential proposed and, with up to 8 atoms, from stretched and bent ones. It's the lowest form that any start reached, even if its bonds changed. Other isomers weren't searched for, and may lie lower.", "energies": "Differences of single points on those structures, with all electrons and scalar relativity (X2C), in x2c-TZVPPall with diffuse s, p and d functions (on H, x2c-TZVPall with a diffuse s). Each electronic state is the lowest found in ωB97X-D3(BJ), and the other methods start from it. Open shells are unrestricted, and so is a singlet where that was found to lower it. The main method is ωB97M-V, whose VV10 term is added after convergence, and B2GP-PLYP is a double hybrid. Each species has the spin that is lowest in ωB97M-V, unless all three other functionals put another lower. PBE0, and r²SCAN more so, tend to spread a hole or an extra electron too widely, which makes such ions too stable. An anion counts only if it holds its electron, in ωB97M-V and at its own structure, since the energy of one that doesn't depends on the basis.", "shared_terms": "Every method's value includes the same spin–orbit shift, from two-component X2C with Boettger's screening, in a split-valence basis, with 30% exact and 70% non-collinear Slater exchange, whose spin part is scaled where a transition metal's spin would otherwise change. In tests that scaling itself lowered a state by up to 0.14 eV (2% of an ionisation energy), and which states had it isn't recorded. The shift can also miss much of a degenerate level's lowering, which matters most in small radicals of heavy metals. Adiabatic values and thresholds are for 0 K, with the same unscaled zero-point energies. Vertical ones have none. An affinity is positive where the anion lies below the neutral.", "neutrals_whose_search_was_refined_in_PBE0-D3(BJ)_in_dft": ["Ir(EtCp)(C2H4)", "EtCp", "Ir(EtCp)", "C2H4"]}, "checks_against_measurements": ["On 24 measured vertical ionisation energies of transition metals' compounds (d⁰ and d¹⁰ halides and oxides, metallocenes and two carbonyls), ωB97M-V is off by a mean of 0.22 eV (2.3%), which passes the limit of 5% that was set beforehand, as do its trends. It had no case like this one, so this counts as unchecked.", "On 23 measured adiabatic ionisation energies of transition metals' compounds (small oxides, carbonyls, Cp compounds and three monofluorides), ωB97M-V is off by a mean of 0.22 eV (2.9%), which passes the limit of 5% that was set beforehand, as do its trends. It had no case like this one, so this counts as unchecked.", "On 36 measured adiabatic electron affinities of transition metals' compounds (mostly oxides and carbonyls, with only two halides), ωB97M-V is off by a mean of 0.20 eV (9.8%), which passes the limit of 12% that was set beforehand, as do its trends. It had no case like this one, so this counts as unchecked.", "On 14 measured vertical detachment energies (two thirds of them of metal halides' closed-shell anions), ωB97M-V is off by a mean of 0.13 eV (2.7%), but that is too few to judge. It gave no value for 1 more. Its mean signed error is -2.0%, and its largest is 0.22 eV. Its differences between related molecules are 17% off, and 5 of the 5 that are clearly not zero have the right sign. The other methods' mean errors are PBE0-D3(BJ) 11.1% on 14, r²SCAN-D4 15.0% on 14, B2GP-PLYP-D3(BJ) 5.4% on 14, CCSD(T) 1.2% on 14.", "On 16 measured thresholds of dissociative ionisation (of halomethanes, three hydrides and three carbonyls), ωB97M-V is off by a mean of 0.25 eV (2.1%), which passes the limit of 3% that was set beforehand, as do its trends. It had no case like this one, so this counts as unchecked.", "Vertical affinities and the other thresholds have no check of their own."], "check_of_the_search": "120 of these molecules, of up to 25 atoms, were drawn at random and calculated again from other starts, with twice the search. Of 63 main-group ones, 59 kept their ionisation energies and adiabatic affinity within 0.05 eV (about 0.5% of an ionisation energy), and in 1 a value changed by over 0.2 eV or only one search found the ion. Of 57 with a transition metal, 54 kept their ionisation energies and adiabatic affinity within 0.05 eV (about 0.5% of an ionisation energy), and in none a value changed by over 0.2 eV or only one search found the ion.", "check_in_a_second_code": "Psi4 1.11 repeated ωB97M-V's single points for 56 small molecules drawn at random, from its own first guess and with no search for the electronic state. Of 99 adiabatic ionisation energies and affinities, 88 agree within 0.02 eV (about 0.2% of an ionisation energy, or 1% of an affinity), and 9 differ by over 0.1 eV. In 8 of those Psi4's total energies are the higher, as they would be if it stopped in a higher state. The median difference is 0.3 meV. ", "doubts": ["Some of these results are doubtful; see the notes after them."], "ionisation": {"vertical_ionisation_energy": {"eV": {"ωB97M-V": 7.01, "PBE0-D3(BJ)": 6.93, "r²SCAN-D4": 6.86, "B2GP-PLYP-D3(BJ)": 7.03}, "agreement": "They agree on its sign, and span 0.17 eV (2% of ωB97M-V's).", "of_which_eV": {"spin–orbit": -0.06}}, "adiabatic_ionisation_energy": {"eV": {"ωB97M-V": 6.66, "PBE0-D3(BJ)": 6.62, "r²SCAN-D4": 6.58, "B2GP-PLYP-D3(BJ)": 6.67}, "agreement": "They agree on its sign, and span 0.09 eV (1% of ωB97M-V's).", "of_which_eV": {"zero-point": 0.02, "spin–orbit": -0.01}}, "the_ion's_relaxation_from_the_neutral's_structure_in_ωB97M-V_eV": -0.43, "the_orbital_that_is_emptied_in_ωB97M-V": {"percent_on": {"C 2p": 49, "Ir 5d": 46}, "rms_radius_Å": 1.9, "without_that_electron_it_is_a": "doublet"}}, "attachment": {"vertical_electron_affinity": {"eV": {"ωB97M-V": 0.52, "PBE0-D3(BJ)": 0.52, "r²SCAN-D4": 0.58, "B2GP-PLYP-D3(BJ)": 0.56}, "agreement": "They agree on its sign, and span 0.06 eV (12% of ωB97M-V's).", "of_which_eV": {"spin–orbit": -0.04}}, "adiabatic_electron_affinity": {"eV": {"ωB97M-V": 0.86, "PBE0-D3(BJ)": 0.8, "r²SCAN-D4": 0.86, "B2GP-PLYP-D3(BJ)": 0.79}, "agreement": "They agree on its sign, and span 0.07 eV (8% of ωB97M-V's).", "of_which_eV": {"zero-point": 0.1, "spin–orbit": -0.05}}, "anion's_vertical_detachment_energy": {"eV": {"ωB97M-V": 1.12, "PBE0-D3(BJ)": 1.1, "r²SCAN-D4": 1.14, "B2GP-PLYP-D3(BJ)": 1.11}, "agreement": "They agree on its sign, and span 0.04 eV (4% of ωB97M-V's).", "of_which_eV": {"spin–orbit": -0.09}}, "the_ion's_relaxation_from_the_neutral's_structure_in_ωB97M-V_eV": -0.24, "the_extra_electron's_orbital_in_the_relaxed_anion_in_ωB97M-V": {"percent_on": {"Ir 5d": 55, "C 2p": 33, "H 1s": 4}, "rms_radius_Å": 1.9, "without_that_electron_it_is_a": "singlet"}}, "breaking": {"a_threshold_is": "The least energy that an electron has to bring, for two parts at rest in their lowest forms. An ion can appear later than that, since no barrier or rate of breaking is calculated, and attachment happens only at the molecule's resonances, which aren't calculated either. A negative threshold means that the step gives out energy. To break a bond into neutrals or an ion pair, an electron usually has to excite the molecule first, which can take several eV more than the energy given. Only the breaks that are listed were calculated, and another, such as one within a ligand or the loss of H2 or HX, may need less.", "breaks": [{"parts": [{"species": "Ir(C2H4)", "name": "(ethylene)iridium", "spins": {"Ir(C2H4)": "doublet", "Ir(C2H4)⁺": "triplet", "Ir(C2H4)⁻": "singlet"}, "in_ωB97M-V_eV": {"adiabatic ionisation energy": 7.45, "adiabatic electron affinity": 0.48}}, {"species": "EtCp", "name": "ethylcyclopentadienyl radical", "spins": {"EtCp": "doublet", "EtCp⁺": "triplet", "EtCp⁻": "singlet"}, "in_ωB97M-V_eV": {"adiabatic ionisation energy": 7.92, "adiabatic electron affinity": 1.67}}], "thresholds": [{"bond dissociation energy at 0 K": "Ir(EtCp)(C2H4) → Ir(C2H4) + EtCp", "eV": {"ωB97M-V": 3.95, "PBE0-D3(BJ)": 3.97, "r²SCAN-D4": 3.9, "B2GP-PLYP-D3(BJ)": 4.2}, "agreement": "They agree on its sign, and span 0.30 eV (8% of ωB97M-V's).", "of_which_eV": {"zero-point": -0.13, "spin–orbit": -0.12}}, {"dissociative ionisation": "e⁻ + Ir(EtCp)(C2H4) → Ir(C2H4)⁺ + EtCp + 2 e⁻", "eV": {"ωB97M-V": 11.39, "PBE0-D3(BJ)": 11.45, "r²SCAN-D4": 11.46, "B2GP-PLYP-D3(BJ)": 11.85}, "agreement": "They agree on its sign, and span 0.46 eV (4% of ωB97M-V's).", "of_which_eV": {"zero-point": -0.12, "spin–orbit": -0.18}, "dissociation_energy_of_Ir(EtCp)(C2H4)⁺_into_these_in_ωB97M-V_eV": 4.73}, {"dissociative ionisation": "e⁻ + Ir(EtCp)(C2H4) → Ir(C2H4) + EtCp⁺ + 2 e⁻", "eV": {"ωB97M-V": 11.87, "PBE0-D3(BJ)": 11.79, "r²SCAN-D4": 11.66, "B2GP-PLYP-D3(BJ)": 12.0}, "agreement": "They agree on its sign, and span 0.34 eV (3% of ωB97M-V's).", "of_which_eV": {"zero-point": -0.1, "spin–orbit": -0.12}, "dissociation_energy_of_Ir(EtCp)(C2H4)⁺_into_these_in_ωB97M-V_eV": 5.21}, {"dissociative attachment": "e⁻ + Ir(EtCp)(C2H4) → Ir(C2H4)⁻ + EtCp", "eV": {"ωB97M-V": 3.46, "PBE0-D3(BJ)": 3.33, "r²SCAN-D4": 3.14, "B2GP-PLYP-D3(BJ)": 3.75}, "agreement": "They agree on its sign, and span 0.61 eV (18% of ωB97M-V's).", "of_which_eV": {"zero-point": -0.17, "spin–orbit": 0.05}, "dissociation_energy_of_Ir(EtCp)(C2H4)⁻_into_these_in_ωB97M-V_eV": 4.32}, {"dissociative attachment": "e⁻ + Ir(EtCp)(C2H4) → Ir(C2H4) + EtCp⁻", "eV": {"ωB97M-V": 2.28, "PBE0-D3(BJ)": 2.36, "r²SCAN-D4": 2.32, "B2GP-PLYP-D3(BJ)": 2.47}, "agreement": "They agree on its sign, and span 0.19 eV (8% of ωB97M-V's).", "of_which_eV": {"zero-point": -0.15, "spin–orbit": -0.12}, "dissociation_energy_of_Ir(EtCp)(C2H4)⁻_into_these_in_ωB97M-V_eV": 3.14}, {"ion pair": "e⁻ + Ir(EtCp)(C2H4) → Ir(C2H4)⁺ + EtCp⁻ + e⁻", "eV": {"ωB97M-V": 9.73, "PBE0-D3(BJ)": 9.84, "r²SCAN-D4": 9.88, "B2GP-PLYP-D3(BJ)": 10.12}, "agreement": "They agree on its sign, and span 0.39 eV (4% of ωB97M-V's).", "of_which_eV": {"zero-point": -0.14, "spin–orbit": -0.18}}]}, {"parts": [{"species": "Ir(EtCp)", "name": "(ethylcyclopentadienyl)iridium", "spins": {"Ir(EtCp)": "triplet", "Ir(EtCp)⁺": "doublet", "Ir(EtCp)⁻": "quartet"}, "in_ωB97M-V_eV": {"adiabatic ionisation energy": 6.19, "adiabatic electron affinity": 1.07}}, {"species": "C2H4", "name": "ethylene", "spins": {"C2H4": "singlet", "C2H4⁺": "doublet"}, "in_ωB97M-V_eV": {"adiabatic ionisation energy": 10.23}, "notes": ["No form of C2H4⁻ was found that holds its electron and lies less than 1 eV above C2H4, in ωB97X-D3(BJ) and without zero-point energy."]}], "thresholds": [{"bond dissociation energy at 0 K": "Ir(EtCp)(C2H4) → Ir(EtCp) + C2H4", "eV": {"ωB97M-V": 2.94, "PBE0-D3(BJ)": 3.09, "r²SCAN-D4": 3.04, "B2GP-PLYP-D3(BJ)": 3.21}, "agreement": "They agree on its sign, and span 0.27 eV (9% of ωB97M-V's).", "of_which_eV": {"zero-point": -0.11, "spin–orbit": -0.07}}, {"dissociative ionisation": "e⁻ + Ir(EtCp)(C2H4) → Ir(EtCp)⁺ + C2H4 + 2 e⁻", "eV": {"ωB97M-V": 9.13, "PBE0-D3(BJ)": 9.32, "r²SCAN-D4": 9.43, "B2GP-PLYP-D3(BJ)": 9.36}, "agreement": "They agree on its sign, and span 0.30 eV (3% of ωB97M-V's).", "of_which_eV": {"zero-point": -0.09, "spin–orbit": -0.05}, "dissociation_energy_of_Ir(EtCp)(C2H4)⁺_into_these_in_ωB97M-V_eV": 2.47}, {"dissociative ionisation": "e⁻ + Ir(EtCp)(C2H4) → Ir(EtCp) + C2H4⁺ + 2 e⁻", "eV": {"ωB97M-V": 13.18, "PBE0-D3(BJ)": 13.3, "r²SCAN-D4": 13.21, "B2GP-PLYP-D3(BJ)": 13.49}, "agreement": "They agree on its sign, and span 0.31 eV (2% of ωB97M-V's).", "of_which_eV": {"zero-point": -0.17, "spin–orbit": -0.07}, "dissociation_energy_of_Ir(EtCp)(C2H4)⁺_into_these_in_ωB97M-V_eV": 6.52}, {"dissociative attachment": "e⁻ + Ir(EtCp)(C2H4) → Ir(EtCp)⁻ + C2H4", "eV": {"ωB97M-V": 1.88, "PBE0-D3(BJ)": 2.03, "r²SCAN-D4": 1.88, "B2GP-PLYP-D3(BJ)": 2.13}, "agreement": "They agree on its sign, and span 0.25 eV (13% of ωB97M-V's).", "of_which_eV": {"zero-point": -0.14, "spin–orbit": 0.0}, "dissociation_energy_of_Ir(EtCp)(C2H4)⁻_into_these_in_ωB97M-V_eV": 2.73}, {"ion pair": "e⁻ + Ir(EtCp)(C2H4) → Ir(EtCp)⁻ + C2H4⁺ + e⁻", "eV": {"ωB97M-V": 12.11, "PBE0-D3(BJ)": 12.24, "r²SCAN-D4": 12.05, "B2GP-PLYP-D3(BJ)": 12.4}, "agreement": "They agree on its sign, and span 0.35 eV (3% of ωB97M-V's).", "of_which_eV": {"zero-point": -0.2, "spin–orbit": 0.0}}]}], "notes": ["In ωB97M-V the lowest dissociative ionisation here is e⁻ + Ir(EtCp)(C2H4) → Ir(EtCp)⁺ + C2H4 + 2 e⁻, at 9.13 eV. It's the lowest in the other methods too.", "In ωB97M-V the lowest dissociative attachment here is e⁻ + Ir(EtCp)(C2H4) → Ir(EtCp)⁻ + C2H4, at 1.88 eV. It's the lowest in the other methods too."]}, "structures": [{"species": "Ir(EtCp)(C2H4)", "spin": "singlet", "in_ωB97X-D3(BJ)": {"parts": [{"part": "Ir", "count": 1, "Hirshfeld_charge_e": 0.14}, {"part": "EtCp", "count": 1, "distances_Å": {"Ir–C": [2.073, 2.178, 2.224, 2.225, 2.255]}, "Hirshfeld_charge_e": 0.06}, {"part": "C2H4", "count": 1, "distances_Å": {"Ir–C": [2.063, 2.066]}, "Hirshfeld_charge_e": -0.2}], "angles_degrees": {"C2H4–Ir–EtCp": [156]}, "zero_point_energy_eV": 5.316, "atoms_Å": "Ir 0.000 0.000 0.000; C -0.472 2.035 0.614; C -0.049 1.161 1.716; C -0.842 0.844 2.955; C -2.330 0.600 2.712; C 1.360 0.867 1.531; C 1.718 1.388 0.269; C 0.613 2.153 -0.276; H -1.454 2.491 0.500; H -0.711 1.685 3.659; H -0.389 -0.038 3.435; H -2.851 0.403 3.662; H -2.482 -0.265 2.050; H -2.813 1.471 2.242; H 1.992 0.296 2.209; H 2.684 1.259 -0.220; H 0.619 2.691 -1.222; C -1.613 -1.146 -0.582; C -0.691 -1.934 0.231; H -1.614 -1.346 -1.665; H -2.606 -0.863 -0.213; H -0.075 -2.683 -0.288; H -0.960 -2.248 1.247"}}, {"species": "Ir(EtCp)(C2H4)⁺", "spin": "doublet", "⟨S²⟩_in_ωB97M-V": 0.75, "spins_relaxed": ["doublet", "quartet"], "starts_relaxed": {"by the learned potential": 36, "by DFT": 4}, "in_ωB97X-D3(BJ)": {"parts": [{"part": "Ir", "count": 1, "Hirshfeld_charge_e": 0.33, "Hirshfeld_spin": 0.63}, {"part": "EtCp", "count": 1, "distances_Å": {"Ir–C": [2.1, 2.175, 2.197, 2.2, 2.247]}, "Hirshfeld_charge_e": 0.52, "Hirshfeld_spin": 0.22}, {"part": "C2H4", "count": 1, "distances_Å": {"Ir–C": [2.124, 2.163]}, "Hirshfeld_charge_e": 0.15, "Hirshfeld_spin": 0.15}], "angles_degrees": {"C2H4–Ir–EtCp": [144]}, "zero_point_energy_eV": 5.34, "atoms_Å": "Ir 0.000 0.000 0.000; C -0.076 2.031 0.776; C 0.231 1.051 1.803; C -0.547 0.787 3.057; C -2.058 0.956 2.918; C 1.545 0.495 1.486; C 1.971 1.047 0.262; C 0.956 1.968 -0.196; H -0.971 2.650 0.732; H -0.154 1.486 3.817; H -0.294 -0.222 3.419; H -2.553 0.731 3.873; H -2.469 0.277 2.155; H -2.331 1.986 2.643; H 2.074 -0.250 2.081; H 2.879 0.784 -0.281; H 0.997 2.535 -1.127; C -0.181 -2.070 0.598; C -1.313 -1.664 -0.135; H -0.228 -2.165 1.687; H 0.614 -2.649 0.113; H -2.271 -1.462 0.358; H -1.379 -1.918 -1.204"}}, {"species": "Ir(EtCp)(C2H4)⁻", "spin": "doublet", "⟨S²⟩_in_ωB97M-V": 0.75, "starts_relaxed": {"by the learned potential": 32, "by DFT": 3}, "in_ωB97X-D3(BJ)": {"parts": [{"part": "Ir", "count": 1, "Hirshfeld_charge_e": -0.01, "Hirshfeld_spin": 0.74}, {"part": "EtCp", "count": 1, "distances_Å": {"Ir–C": [2.25, 2.254, 2.26, 2.266, 2.273]}, "Hirshfeld_charge_e": -0.52, "Hirshfeld_spin": 0.18}, {"part": "C2H4", "count": 1, "distances_Å": {"Ir–C": [2.074, 2.075]}, "Hirshfeld_charge_e": -0.47, "Hirshfeld_spin": 0.07}], "angles_degrees": {"C2H4–Ir–EtCp": [167]}, "zero_point_energy_eV": 5.218, "atoms_Å": "Ir 0.000 0.000 0.000; C -0.507 2.173 0.287; C -0.475 1.544 1.572; C -1.622 1.480 2.547; C -1.769 0.121 3.232; C 0.871 1.087 1.796; C 1.654 1.412 0.636; C 0.809 2.089 -0.295; H -1.378 2.657 -0.158; H -2.550 1.713 1.999; H -1.505 2.272 3.314; H -2.632 0.107 3.922; H -0.867 -0.130 3.814; H -1.894 -0.662 2.469; H 1.237 0.588 2.693; H 2.715 1.202 0.502; H 1.112 2.493 -1.261; C -0.990 -1.818 -0.127; C 0.351 -1.909 -0.736; H -1.862 -1.865 -0.801; H -1.185 -2.368 0.809; H 0.408 -2.015 -1.832; H 1.122 -2.518 -0.237"}}], "notes_on_the_results": {"doubts": ["The triplet of Ir(C2H4)⁻ lies too close to its singlet to be sure of its spin.", "In ωB97M-V, Ir(C2H4)⁻ is a mixture of spins (⟨S²⟩ is 0.20, against 0.00 for a pure singlet), and no energy is corrected for that.", "The methods disagree on the spin of EtCp⁺: the singlet is lower in ωB97M-V, by up to 0.08 eV. The relaxed EtCp⁺ is taken as the triplet in every method."]}, "run_times": ["ωB97X-D3(BJ) relaxations of a neutral species, with its vibrations, and its single points in four functionals and with spin–orbit coupling, and its ions at that structure, its Hartree–Fock orbitals and its dipole in small fields, in PySCF (23 atoms): 1,487 s on 16 vCPUs (AMD EPYC).", "search over the ions' shapes, conformers and spins, with the learned potential OrbMol-v2, 5 runs (6 to 23 atoms): 25 to 267 s each on 4 vCPUs (AMD EPYC).", "ωB97X-D3(BJ) relaxations of a cation, with its vibrations, and its single points in four functionals and with spin–orbit coupling, in PySCF (23 atoms): 1,978 s on 16 vCPUs (AMD EPYC).", "ωB97X-D3(BJ) relaxations of an anion, with its vibrations, and its single points in four functionals and with spin–orbit coupling, in PySCF (23 atoms): 1,850 s on 16 vCPUs (AMD EPYC).", "search over shapes, conformers and spins, with the learned potential OrbMol-v2 (7 atoms): 26 s on 4 vCPUs (AMD EPYC).", "ωB97X-D3(BJ) relaxations of a neutral species, with its vibrations, and its single points in four functionals and with spin–orbit coupling, and its ions at that structure, its Hartree–Fock orbitals and its dipole in small fields, in PySCF, 2 runs (6 to 7 atoms): 58 to 1,186 s each on 4 vCPUs (AMD EPYC).", "ωB97X-D3(BJ) relaxations of a cation, with its vibrations, and its single points in four functionals and with spin–orbit coupling, in PySCF, 2 runs (6 to 7 atoms): 63 to 849 s each on 4 vCPUs (AMD EPYC).", "ωB97X-D3(BJ) relaxations of an anion, with its vibrations, and its single points in four functionals and with spin–orbit coupling, in PySCF (7 atoms): 897 s on 4 vCPUs (AMD EPYC).", "ωB97X-D3(BJ) relaxations of a neutral species, with its vibrations, and its single points in four functionals and with spin–orbit coupling, and its ions at that structure, its Hartree–Fock orbitals and its dipole in small fields, in PySCF, 2 runs (16 to 17 atoms): 939 to 2,580 s each on 8 vCPUs (AMD EPYC).", "ωB97X-D3(BJ) relaxations of a cation, with its vibrations, and its single points in four functionals and with spin–orbit coupling, in PySCF, 2 runs (16 to 17 atoms): 622 to 2,221 s each on 8 vCPUs (AMD EPYC).", "ωB97X-D3(BJ) relaxations of an anion, with its vibrations, and its single points in four functionals and with spin–orbit coupling, in PySCF, 2 runs (16 to 17 atoms): 391 to 3,047 s each on 8 vCPUs (AMD EPYC, Intel Xeon).", "ωB97X-D3(BJ) relaxations of an anion, in PySCF (6 atoms): 246 s on 4 vCPUs (Intel Xeon)."]}